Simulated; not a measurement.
{"formula": "CsNiPu2S4", "space_group": "Cmcm", "property": "orbital make-up of the electronic states", "method": {"name": "r²SCAN, with Löwdin's projections of the states", "program": "our DFT code", "known_error": "In our tests on 61 crystals, our DFT code and VASP agreed within 0.05 eV on a centre and 1 point on a share nine times in ten, but another choice of orbitals often changes a share by 10 to 60% of itself, and typically moves a centre by 0.1 eV, or by 0.3 for an early metal's d and 0.7 for a metal's p."}, "notes": ["Our DFT code projects the states on free atoms' orbitals, made orthogonal by Löwdin's method, and our own script averages over energy, so counts and shares are approximate.", "A shell's centre is the mean energy of the middle 80% of its filled states, over all its element's atoms, and its marks are the means around their 10% and 90% points. Its count includes its share of the bonds, so a formally empty shell has one too.", "Energies are from the Fermi level, and states are counted down to −12 eV, or −17 for Cs 5p, Pu 6d and S 3p. A shell may have gaps between its marks, so its centre is a mean and needn't be a level. Weight in a distant band can pull a mark far out, and the centre too.", "In reality the 5f states of Pu are much changed by spin–orbit coupling and by correlation, which are left out, so their figures are only a rough guide.", "Densities of states are of both spins, and are converged to about 5%, except beside narrow peaks and in dips. Those at the Fermi level are averaged over about 0.1 eV, so beside a steep edge they take in its tail.", "The empty d shell of Cs isn't projected on, though those of Ca, Sr and Ba are. So the other atoms' figures take in part of that weight, and can read up to about a fifth higher than they would beside one of those three.", "The rest of the states lies in shells that aren't named, such as most elements' outer s, or in no orbital, as between the atoms. Most metals' empty p shells aren't projected on, so their neighbours' counts and shares take in part of that weight.", "The d shell of Pu is wide enough to take in part of the neighbours' states, so its weight in the filled states and at the Fermi level can be too high.", "These states are calculated without spin–orbit coupling, which would split Cs 5p.", "The remaining notes are on the crystal's structure and ground state.", "A partly filled 5f shell has several states in r²SCAN, and a calculation can end in one that is up to 0.1 eV per atom above the lowest, with another gap and another ranking of the magnetic orders. In our tests, r²SCAN's volumes for metals with moments on plutonium ran from 6% too small to 10% too large.", "The ground state's moments on plutonium are the spins alone, without the orbital moments that spin–orbit coupling brings. The real moments on plutonium, and their order, may be quite different, and in many such metals they vanish.", "DFT can miss strong correlation in the 5f bands of plutonium, so the real states at the Fermi level may be quite different.", "Without a U, r²SCAN can turn an insulating sulfide or selenide with moments into a metal, as r²SCAN did GaV₄S₈ in our tests, though most such metals had no gap in HSE06 either.", "r²SCAN can give a metal moments that are too large, or that the real one lacks, and can choose the wrong order."], "caution": "The crystal's structure or ground state is in some doubt; see the notes after the results.", "structure": {"cell": {"a": 4.055, "b": 14.299, "c": 13.815}, "sites": [["Cs", "4c", 0, 0.1017, 0.25], ["Ni", "4c", 0, 0.832, 0.25], ["Pu", "8f", 0, 0.366, 0.0574], ["S", "4a", 0, 0, 0], ["S", "4c", 0, 0.4086, 0.25], ["S", "8f", 0, 0.2538, 0.6104]], "relaxed_in": "r²SCAN", "starting_structure": "a calculated one from the Alexandria database"}, "values": {"filled_shells": {"Cs 5p": {"electrons_per_atom": 6.0, "centre_eV": -8.9, "lower_mark_eV": -9.3, "upper_mark_eV": -8.1}, "Ni 3d": {"electrons_per_atom": 8.7, "centre_eV": -1.86, "lower_mark_eV": -4.2, "upper_mark_eV": -0.6}, "Pu 6d": {"electrons_per_atom": 2.1, "centre_eV": null, "lower_mark_eV": null, "upper_mark_eV": -1.6}, "Pu 5f": {"electrons_per_atom": 5.4, "centre_eV": -0.94, "lower_mark_eV": -2.2, "upper_mark_eV": -0.4}, "S 3p": {"electrons_per_atom": 4.6, "centre_eV": -3.63, "lower_mark_eV": -5.0, "upper_mark_eV": -2.0}}, "states_at_the_fermi_level_per_eV_per_atom": 0.34, "mean_states_per_eV_per_atom_in_ranges_from_the_fermi_level": {"−1.5 to 0 eV": 1.28, "−0.3 to 0 eV": 0.36, "0 to 0.3 eV": 0.31, "0 to 1.5 eV": 0.44}, "shares_at_the_fermi_level_percent": {"Ni 3d": 43, "Pu 5f": 37, "S 3p": 10, "Pu 6d": 6, "the rest": 4}, "states_at_the_fermi_level_per_eV_per_atom_of_its_element": {"Ni 3d": 1.15, "Pu 6d": 0.083, "Pu 5f": 0.51, "S 3p": 0.066}}, "ground_state": {"method": "r²SCAN", "program": "our DFT code", "energy_above_hull_meV_per_atom": 1, "magnetic_order": "ferrimagnetic", "kind_of_order_is_decided_in_this_method": false}, "notes_on_the_results": {"notes": ["Part of Pu 6d lies far down, among the s bands, which pull its lower mark down to −13.3 eV, and can pull its centre too, which comes out at −5.28 eV, so neither is given as a value.", "Within 1.5 eV of the Fermi level the density of states, per eV and atom and averaged over about 0.1 eV, is highest (1.75) at −1.30 eV. It stays above half of that from −1.73 to −0.33 eV, which reaches beyond those 1.5 eV. Within 1.5 eV of the Fermi level it is lowest (0.13) at +1.25 eV.", "The remaining notes are on the crystal's structure and ground state.", "The magnetic order is undecided, since the lowest states are too close to rank with confidence."]}, "run_times": {"this_property": ["Our DFT code, r²SCAN single point with density of states (16 atoms, 243 k-points, 1,445-point k-mesh for the density of states, spin-polarised): 3.4 min on 16 vCPUs (AMD EPYC)."]}}